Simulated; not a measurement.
{"formula": "Sr3GaSb3", "space_group": "P2_1/c", "property": "Mössbauer parameters", "of": {"nucleus": "121Sb"}, "method": {"name": "r²SCAN+rVV10", "program": "dft", "known_error": "In our tests its isomer shifts missed 16 measured ones by 0.5 mm/s on average, and its quadrupole couplings missed 83 measured ones of various elements, three of them Sb's, by 10% in the median."}, "notes": ["The parameters are for atoms at rest. Velocities are for the γ ray of 37.13 keV. The coupling is eQVzz, for the ground level's tabulated quadrupole moment Q of −543 mb (Stone, IAEA, INDC(NDS)-0833, 2021). A site's number counts its element's sites in the structure's order.", "The isomer shift is against InSb, from the density at the nucleus by a straight line that is fitted to the measured shifts of 16 sites. In our tests that line put InSb itself at +0.47 mm/s, and not at zero. How well it ranks similar crystals hasn't been tested.", "Spin–orbit coupling is left out, which can move the gradients at and beside Sb. In our tests it moved some heavy elements' by next to nothing, and Bi's in Bi₂Se₃ by over half.", "Where the asymmetry is near 1, the signs and Vzz's axis say little.", "The remaining notes are on the crystal's structure and ground state.", "Without spin–orbit coupling, a narrow gap in r²SCAN+rVV10 of a compound of Sb, Te, Hg or Tl can be too wide as well as too narrow.", "With spin–orbit coupling a gap in r²SCAN+rVV10 is usually too narrow, so it needn't be nearer the real one than the gap without."], "caution": "Some of these results are doubtful; see the notes after them.", "structure": {"cell": {"a": 11.739, "b": 14.505, "c": 13.486, "beta": 124.99}, "sites": [["Sr", "4e", 0.079, 0.0674, 0.1644], ["Sr", "4e", 0.1366, 0.7496, 0.6588], ["Sr", "4e", 0.139, 0.0711, 0.6817], ["Sr", "4e", 0.3517, 0.5756, 0.0242], ["Sr", "4e", 0.381, 0.5953, 0.5382], ["Sr", "4e", 0.4029, 0.2174, 0.5906], ["Ga", "4e", 0.1289, 0.2451, 0.3215], ["Ga", "4e", 0.3717, 0.0909, 0.1885], ["Sb", "4e", 0.1101, 0.7414, 0.8996], ["Sb", "4e", 0.1147, 0.0905, 0.426], ["Sb", "4e", 0.1547, 0.0994, 0.9492], ["Sb", "4e", 0.3513, 0.5673, 0.7747], ["Sb", "4e", 0.3659, 0.2377, 0.3197], ["Sb", "4e", 0.3913, 0.5931, 0.2959]], "relaxed_in": "r²SCAN+rVV10", "starting_structure": "a measured one from the Crystallography Open Database"}, "values": {"sites": {"Sb1": {"isomer_shift_mm_per_s": 1.02, "quadrupole_coupling_mm_per_s": -12.69, "Vzz_1e21_V_per_m2": 28.9, "asymmetry": 0.06, "Vzz_axis": "towards a neighbouring Ga"}, "Sb2": {"isomer_shift_mm_per_s": 1.11, "quadrupole_coupling_mm_per_s": -12.36, "Vzz_1e21_V_per_m2": 28.2, "asymmetry": 0.05, "Vzz_axis": "towards a neighbouring Ga"}, "Sb3": {"isomer_shift_mm_per_s": 0.76, "quadrupole_coupling_mm_per_s": 9.56, "Vzz_1e21_V_per_m2": 21.8, "asymmetry": 0.97}, "Sb4": {"isomer_shift_mm_per_s": 1.12, "quadrupole_coupling_mm_per_s": -10.57, "Vzz_1e21_V_per_m2": 24.1, "asymmetry": 0.48, "Vzz_axis": "towards a neighbouring Ga"}, "Sb5": {"isomer_shift_mm_per_s": 0.67, "quadrupole_coupling_mm_per_s": 11.75, "Vzz_1e21_V_per_m2": -26.8, "asymmetry": 0.65, "Vzz_axis": "at 87° to its shortest bond (to Ga)"}, "Sb6": {"isomer_shift_mm_per_s": 1.04, "quadrupole_coupling_mm_per_s": -11.13, "Vzz_1e21_V_per_m2": 25.4, "asymmetry": 0.25, "Vzz_axis": "towards a neighbouring Ga"}}, "mean_isomer_shift_mm_per_s": 0.95}, "ground_state": {"method": "r²SCAN+rVV10", "program": "dft", "energy_above_hull_meV_per_atom": 0, "magnetic_order": "none"}, "notes_on_the_results": {"notes": ["At Sb3 the asymmetry is so near 1 that the quadrupole coupling and Vzz have no sign.", "By Löwdin's projections, Sb1's valence shell holds 1.48 s and 3.89 p electrons, of which the p orbital along the axis of Vzz holds 1.06 electrons, and the two across it 1.42 each on average; Sb2's valence shell holds 1.46 s and 3.90 p electrons, of which the p orbital along the axis of Vzz holds 1.07 electrons, and the two across it 1.41 each on average; Sb5's valence shell holds 1.49 s and 3.71 p electrons, of which the p orbital along the axis of Vzz holds 1.46 electrons, and the two across it 1.13 each on average. These counts move charge from anions to cations, so they compare only between sites with like neighbours, and to about 0.03 electron. In our tests such counts followed large changes of a gradient, but not always those of about 10%. In a few test crystals an s electron was worth about −19 mm/s of shift, and a p electron +1.", "The remaining notes are on the crystal's structure and ground state.", "The ground state's band edges weren't searched for again with spin–orbit coupling, so its gap with that may be too wide."]}, "run_times": {"this_property": ["r²SCAN+rVV10 single point with electric field gradients (56 atoms, 24 k-points): 76 s on 16 vCPUs (AMD EPYC).", "r²SCAN+rVV10 single point (56 atoms, 24 k-points): 2.2 min on 16 vCPUs (AMD EPYC).", "Together these used 55 vCPU-minutes."]}}